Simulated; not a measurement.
{"formula": "VPdPt14", "space_group": "P4/mmm", "property": "magnetic ground state among collinear orders", "method": {"name": "r²SCAN", "program": "dft", "known_error": "On metals of V to Ni other than oxides and halides in our tests, it told rightly whether a magnet has a net moment or is an antiferromagnet in 82 of 96, made strong magnets' net moments 14% too large on average, and gave moments to 13 of 22 that have no magnetic order. Its competing phases and elements may have used any of our builds. Put on one zero, their energies agreed within 0.13 meV per atom in nine of ten, but about one magnetic run in fifty ended in another state."}, "notes": ["The moments are spins alone, and a site's is that within a sphere whose radius is about 0.4 of its atom's shortest bond.", "A label such as Pt1 counts that element's sites, in the structure's order.", "The values with spin–orbit coupling rest on a further run, with no atom moved and the spins started along c. All the others leave it out.", "The polarisation is averaged over about 0.1 eV.", "Moments that are too large can reverse the polarisation's sign, as they do in iron.", "In our tests r²SCAN made most magnetic metals' net moments too large, a few by over half. A weak moment can be several times too large, and even a large one may not be real."], "caution": "Some of these results are doubtful; see the notes after them.", "structure": {"cell": {"a": 5.549, "c": 7.857}, "sites": [["V", "1a", 0, 0, 0], ["Pd", "1c", 0.5, 0.5, 0], ["Pt", "1b", 0, 0, 0.5], ["Pt", "1d", 0.5, 0.5, 0.5], ["Pt", "2e", 0, 0.5, 0.5], ["Pt", "2f", 0, 0.5, 0], ["Pt", "8r", 0.2468, 0.2468, 0.244]], "relaxed_in": "r²SCAN", "starting_structure": "a calculated one from the Alexandria database"}, "values": {"magnetic_order": "ferrimagnetic", "kind_of_order_is_decided_in_this_method": false, "net_moment_μB_per_formula_unit": 0.21, "magnetisation_T": 0.01, "site_moments_μB": {"V": 1.34, "Pd": -0.06, "Pt1": -0.03, "Pt2": -0.11, "Pt3": -0.08, "Pt4": -0.1, "Pt5": -0.09}, "spin_polarisation_at_fermi_level_percent": 15, "with_spin_orbit": {"sizes_of_spin_moments_μB": {"V": 1.33, "Pt": 0.08}, "net_spin_moment_μB_per_formula_unit": 0.34}, "without_it_on_the_same_k_points": {"sizes_of_spin_moments_μB": {"V": 1.38, "Pt": 0.12}, "net_spin_moment_μB_per_formula_unit": 0.25}, "list_of_orders": [{"order": "parallel spins on V", "energy_meV_per_magnetic_atom": 0}, {"order": "spins opposed in none of the V–V pairs at 5.55 Å and half at 7.86 Å", "energy_meV_per_magnetic_atom": 2.0}, {"order": "spins opposed in none of the V–V pairs at 5.55 Å and all at 7.86 Å", "energy_meV_per_magnetic_atom": 4.2}, {"order": "spins opposed in half of the V–V pairs at 5.55 Å and none at 7.86 Å", "energy_meV_per_magnetic_atom": 40}, {"order": "spins opposed in all of the V–V pairs at 5.55 Å and all at 7.86 Å", "energy_meV_per_magnetic_atom": 52}]}, "ground_state": {"method": "r²SCAN", "program": "dft", "energy_above_hull_meV_per_atom": 18}, "notes_on_the_results": {"notes": ["Another order lies about as low in the rougher runs, and the net moment is small, so the kind of order isn't decided.", "By their coarse meshes of k-points, the list's energies can be several meV off.", "The sites' moments are largely cancelled by an opposed spin that is spread over the other atoms and between them.", "This is the lowest state found from eight collinear starts. The list's distances and energies, per V, are from rougher runs with fewer k-points, on the structure relaxed from parallel spins. With the full k-points, and relaxed only where that promised a gain, the best other state of short period whose large spins aren't parallel (spins opposed in none of the pairs at 5.55 Å and all at 7.86 Å) lies 7.1 meV per V higher. An order that turns over less often, as with two layers up and two down, or unevenly, as with one spin in four, lies closer to parallel spins, at +4.0 meV per V with the full k-points, but isn't counted as the best other state. The list leaves out further states, from +51 up."]}}